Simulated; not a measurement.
{"formula": "CaFeCoSi2", "space_group": "I-4m2", "property": "magnetic ordering temperature, exchange couplings and magnons", "method": {"name": "r²SCAN linear response, with a classical Monte Carlo", "program": "The DFT code and UppASD 6.0.2"}, "notes": ["The spins are turned slightly, with all the electrons free to relax, and the energy is mapped on E = −Σ J e·e over pairs of unit vectors, so a positive J favours parallel spins.", "The Curie–Weiss temperature is much rougher than an ordering temperature, and can have the wrong sign where couplings compete.", "A coupling's neighbours are the number of such pairs that an atom of its first site has, on average.", "The remaining notes are on the crystal's structure and ground state.", "r²SCAN puts the magnetic metals Cr, Fe and Co too low in energy beside many of their compounds, so one that has been made can seem unstable, most of all where that element is among its competing phases.", "r²SCAN can give a metal moments that are too large, or that the real one lacks, and can choose the wrong order."], "caution": "Some of these results are doubtful; see the notes after them.", "structure": {"cell": {"a": 3.921, "c": 9.856}, "sites": [["Ca", "2a", 0, 0, 0], ["Fe", "2c", 0, 0.5, 0.25], ["Co", "2d", 0, 0.5, 0.75], ["Si", "4e", 0, 0, 0.3662]], "relaxed_in": "r²SCAN", "starting_structure": "a calculated one from the Alexandria database"}, "values": {"neel_temperature_K": 107, "mean_field_temperature_K": 160, "curie_weiss_temperature_K": 81, "model_keeps_the_order": true, "magnon_bandwidth_meV": 125, "fastest_magnon_speed_km_per_s": 29, "slowest_magnon_speed_km_per_s": 19, "mean_spins_with_what_they_induce_μB": {"Fe": 0.89}, "chief_couplings": [{"pair": "Fe–Fe", "distance_Å": 3.92, "neighbours": 2, "spins": "parallel", "J_meV": 4.1}, {"pair": "Fe–Fe", "distance_Å": 3.92, "neighbours": 2, "spins": "opposed", "J_meV": 2.9}, {"pair": "Fe–Fe", "distance_Å": 5.55, "neighbours": 4, "spins": "opposed", "J_meV": -9.4}, {"pair": "Fe–Fe", "distance_Å": 5.65, "neighbours": 8, "spins": "half opposed", "J_meV": 2.1}, {"pair": "Fe–Fe", "distance_Å": 7.84, "neighbours": 2, "spins": "parallel", "J_meV": -1.4}, {"pair": "Fe–Fe", "distance_Å": 7.84, "neighbours": 2, "spins": "parallel", "J_meV": -0.5}, {"pair": "Fe–Fe", "distance_Å": 7.92, "neighbours": 8, "spins": "half opposed", "J_meV": 1.4}, {"pair": "Fe–Fe", "distance_Å": 7.92, "neighbours": 8, "spins": "half opposed", "J_meV": 0.8}, {"pair": "Fe–Fe", "distance_Å": 8.77, "neighbours": 8, "spins": "half opposed", "J_meV": 1.7}]}, "ground_state": {"method": "r²SCAN", "program": "dft", "energy_above_hull_meV_per_atom": 54, "magnetic_order": "antiferromagnetic", "kind_of_order_is_decided_in_this_method": false}, "notes_on_the_results": {"notes": ["In this calculation it is a metal. The moment on Co (0.10 μB) counts as induced, and not as a spin. Induced moments are by Hirshfeld's partitioning.", "All of one atom's couplings add up to: Fe +42.6 meV. In such a sum each counts as positive where it favours this order. The model fades them out between 12 and 24 Å, and each sum is of the faded ones, though the chief couplings are given whole. Pairs that the crystal's symmetry relates have different couplings in this order, which no Heisenberg model on a rigid lattice would give. One cause may be that the order strains the cell, so that the pairs' lengths differ from those listed by up to 0.02 Å. The couplings are therefore averaged for all but the magnons, and then add up to: Fe +41.3 meV. In the model, parallel spins lie 10 meV per spin above this order, with the structure held.", "In the model this order is stable against every small turn, so no spiral, canting or other order lies lower.", "Moments this small change their size as they turn, which the model leaves out, so the temperatures may be wrong by a factor of two or more. Couplings that oppose this order cancel 52% of those that favour it. The Monte Carlo's figure is sensitive to errors in that share.", "The magnons are from linear spin-wave theory without anisotropy. The higher magnons would be broadened by the electrons' spin flips. The model holds these small moments at a fixed size, so its magnons may be far off.", "The response is on a k-mesh of 600 points, with a smearing of 0.1 eV.", "A metal's distant couplings converge slowly. In our test on 142 metals of up to 16 atoms, by the force theorem, a k-mesh 1.5 times as fine, with the couplings faded out by 36 Å, changed the mean-field temperature by a median 1%. It changed those stiffnesses and magnon speeds that we would give as values by a median 3%, and one in ten by over 14%, and it reversed the order's stability against small turns in 9 of the metals.", "The remaining notes are on the crystal's structure and ground state.", "The magnetic order is undecided, since the lowest states are too close to rank with confidence.", "In its magnetic order, a distortion strains the crystal by up to 0.3%, which is averaged out in the structure that is given."]}, "run_times": {"this_property": ["r²SCAN single point (10 atoms, 108 k-points, spin-polarised, light settings): 15 s on 4 vCPUs (AMD EPYC).", "r²SCAN single point with exchange couplings (10 atoms, 600 k-points, spin-polarised): 33 min on 16 vCPUs (Intel Xeon).", "UppASD, classical Heisenberg Monte Carlo temperature scan with the model's ground state and spin waves (2 spins and 764 couplings per cell, supercells of some thousands of spins): 5.8 min on 2 vCPUs (AMD EPYC).", "Together these used 9.0 vCPU-hours."]}}